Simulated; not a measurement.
{"formula": "RbLaSe2", "space_group": "P6_3/mmc", "property": "Bader charges", "method": {"name": "r²SCAN+rVV10, with Bader's analysis of the density", "program": "our DFT code", "known_error": "In our tests on over 100 crystals, our DFT code's and VASP's mean charges of an element differed by 0.01 e in the median, and by about 0.3 e at most, in perchlorates, where our DFT code's match a calculation with all the electrons."}, "notes": ["A Bader charge is not an oxidation state: in a salt it's usually smaller, and in an alloy it also counts how the atoms share the space.", "Our own script averages the atoms' charges, and gives any maximum of the density on a bond between two like atoms of a non-metal or metalloid to those atoms.", "The remaining notes are on the crystal's structure and ground state.", "The gap in r²SCAN+rVV10 is typically 20 to 30% too narrow, by our tests."], "values": {"mean_charges_e": {"Rb": 0.79, "La": 1.86, "Se": -1.33}, "mean_basin_volumes_Å3": {"Rb": 29.1, "La": 22.5, "Se": 41.0}}, "structure": {"cell": {"a": 4.43, "c": 15.832}, "sites": [["Rb", "2c", "1/3", "2/3", 0.25], ["La", "2a", 0, 0, 0], ["Se", "4f", "1/3", "2/3", 0.6023]], "relaxed_in": "r²SCAN+rVV10", "starting_structure": "a calculated one from the Alexandria database"}, "ground_state": {"method": "r²SCAN+rVV10", "program": "our DFT code", "energy_above_hull_meV_per_atom": 0, "magnetic_order": "none"}, "run_times": {"this_property": ["Our DFT code, r²SCAN+rVV10 single point with Bader charges (8 atoms, 243 k-points): 24 s on 4 vCPUs (Intel Xeon)."]}}